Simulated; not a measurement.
{"formula": "SmCdTl", "space_group": "P6_3/mmc", "property": "Bader charges", "method": {"name": "r²SCAN, with Bader's analysis of the density", "program": "our DFT code", "known_error": "In our tests on ten compounds of lanthanides with 4f in the core, our DFT code's charge on the lanthanide was 0.03 to 0.08 e higher than VASP's, and no other element's differed by more."}, "notes": ["A Bader charge is not an oxidation state: in a salt it's usually smaller, and in an alloy it also counts how the atoms share the space.", "Our own script averages the atoms' charges, and gives any maximum of the density on a bond between two like atoms of a non-metal or metalloid to those atoms.", "Electrons between the atoms, as in an electride, count as an atom's unless the density has a maximum there.", "The values leave out spin–orbit coupling.", "The remaining notes are on the crystal's structure and ground state.", "A real form can lie above another if it is made at high pressure or temperature. DFT can also misrank two forms, as r²SCAN puts rutile above anatase, and hcp Co above bcc.", "Sm is calculated as trivalent, with its 4f electrons held in the core, so their moment and levels are left out. Its PAW file is pslibrary's, regenerated with an added f projector that was set by agreement with VASP.", "The ground state's values with spin–orbit coupling are our DFT code's without it, plus the changes that VASP finds in r²SCAN, since our DFT code can't add it with our PAW files that hold 4f electrons in the core."], "caution": "The crystal's structure or ground state is in some doubt; see the notes after the results.", "values": {"mean_charges_e": {"Sm": 1.36, "Cd": -0.34, "Tl": -1.02}, "mean_basin_volumes_Å3": {"Sm": 21.9, "Cd": 24.7, "Tl": 31.5}}, "structure": {"cell": {"a": 4.934, "c": 7.409}, "sites": [["Sm", "2a", 0, 0, 0], ["Cd", "2c", "1/3", "2/3", 0.25], ["Tl", "2d", "1/3", "2/3", 0.75]], "relaxed_in": "r²SCAN", "starting_structure": "a calculated one from the Materials Project"}, "ground_state": {"method": "r²SCAN", "program": "our DFT code", "energy_above_hull_meV_per_atom": 58, "magnetic_order_without_4f_moments": "antiferromagnetic"}, "notes_on_the_results": {"notes": ["The remaining notes are on the crystal's structure and ground state.", "The crystal lies 58 meV per atom above another structure of this formula, one from OQMD in space group P6_3mc.", "Only some starts reach its moments, and DFT often gives such a metal moments that the real one lacks, so this one's may not be real."]}, "run_times": {"this_property": ["Our DFT code, r²SCAN single point with Bader charges (12 atoms, 350 k-points, spin-polarised): 70 s on 16 vCPUs (AMD EPYC)."]}}